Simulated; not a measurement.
{"series": "Ions by the loss of X from As(SMe)X2, in the gas", "what_changes": "the ligand X", "about": "These values are gathered from the members' own records, and the series may have further members that aren't given here. A pair of members is compared in the methods that have both. The methods disagree on it if two put it in opposite orders, each by more than any stated margin, and it's otherwise too close to tell if one is within that margin. Signs are counted likewise. A percentage is null where the mean size is within the margin. Agreement between methods doesn't show that they're right.", "quantities": [{"quantity": "the threshold at 0 K of dissociative attachment, with the electron on what is lost, in eV", "methods_and_checks": ["A threshold is the least energy that an electron has to bring for the parts at rest, with no barrier or resonance calculated, and a negative one means that the step gives out energy. Single points in PySCF, in a triple-zeta basis with diffuse functions (quadruple zeta for CCSD(T)), on ωB97X-D3(BJ) structures, with a shared spin–orbit shift and, unless the value is vertical, zero-point energy. A member may never have been made. Each ion has the lowest form that any start reached. Other isomers weren't searched for, and may lie lower. Thresholds of attachment aren't checked against measurements."], "members": [{"member": "e⁻ + AsH2(SMe) → AsH(SMe) + H⁻ (X = H)", "ωB97M-V": 2.07, "PBE0-D3(BJ)": 2.15, "r²SCAN-D4": 2.05, "B2GP-PLYP-D3(BJ)": 2.24, "CCSD(T)": 2.13}, {"member": "e⁻ + AsMe2(SMe) → AsMe(SMe) + CH3⁻ (X = Me)", "ωB97M-V": 2.52, "PBE0-D3(BJ)": 2.58, "r²SCAN-D4": 2.44, "B2GP-PLYP-D3(BJ)": 2.55, "CCSD(T)": 2.52}, {"member": "e⁻ + AsCl2(SMe) → AsCl(SMe) + Cl⁻ (X = Cl)", "ωB97M-V": -0.39, "PBE0-D3(BJ)": -0.33, "r²SCAN-D4": -0.39, "B2GP-PLYP-D3(BJ)": -0.36, "CCSD(T)": -0.36}], "agreement": {"margin": 0.05, "all methods": {"on_each_member's_sign": {"agree": 3, "disagree": 0}, "on_each_pair's_order": {"agree": 3, "disagree": 0}}, "PBE0-D3(BJ) against ωB97M-V": {"on_each_member's_sign": {"agree": 3, "disagree": 0}, "on_each_pair's_order": {"agree": 3, "disagree": 0}, "mean_difference": 0.0667, "mean_absolute_difference_as_percent_of_the_mean_size": 4.0, "mean_absolute_difference_in_changes_between_members_as_percent_of_their_mean_size": 0.7}, "r²SCAN-D4 against ωB97M-V": {"on_each_member's_sign": {"agree": 3, "disagree": 0}, "on_each_pair's_order": {"agree": 3, "disagree": 0}, "mean_difference": -0.0333, "mean_absolute_difference_as_percent_of_the_mean_size": 2.0, "mean_absolute_difference_in_changes_between_members_as_percent_of_their_mean_size": 2.7}, "B2GP-PLYP-D3(BJ) against ωB97M-V": {"on_each_member's_sign": {"agree": 3, "disagree": 0}, "on_each_pair's_order": {"agree": 3, "disagree": 0}, "mean_difference": 0.0767, "mean_absolute_difference_as_percent_of_the_mean_size": 4.6, "mean_absolute_difference_in_changes_between_members_as_percent_of_their_mean_size": 4.8}, "CCSD(T) against ωB97M-V": {"on_each_member's_sign": {"agree": 3, "disagree": 0}, "on_each_pair's_order": {"agree": 3, "disagree": 0}, "mean_difference": 0.03, "mean_absolute_difference_as_percent_of_the_mean_size": 1.8, "mean_absolute_difference_in_changes_between_members_as_percent_of_their_mean_size": 2.1}}}, {"quantity": "the threshold at 0 K of dissociative ionisation, in eV", "methods_and_checks": ["A threshold is the least energy that an electron has to bring for the parts at rest, with no barrier or resonance calculated, and a negative one means that the step gives out energy. Single points in PySCF, in a triple-zeta basis with diffuse functions (quadruple zeta for CCSD(T)), on ωB97X-D3(BJ) structures, with a shared spin–orbit shift and, unless the value is vertical, zero-point energy. A member may never have been made. Each ion has the lowest form that any start reached. Other isomers weren't searched for, and may lie lower. The check that follows covers only the members that are marked as within it. On 16 measured thresholds of dissociative ionisation (of halomethanes, three hydrides and three carbonyls), ωB97M-V is off by a mean of 0.25 eV (2.1%), which passes the limit of 3% that was set beforehand, as do its trends."], "members": [{"member": "e⁻ + AsH2(SMe) → AsH(SMe)⁺ + H + 2 e⁻ (X = H)", "ωB97M-V": 10.41, "PBE0-D3(BJ)": 10.37, "r²SCAN-D4": 10.38, "B2GP-PLYP-D3(BJ)": 10.29, "CCSD(T)": 10.41}, {"member": "e⁻ + AsMe2(SMe) → AsMe(SMe)⁺ + CH3 + 2 e⁻ (X = Me)", "ωB97M-V": 9.68, "PBE0-D3(BJ)": 9.65, "r²SCAN-D4": 9.47, "B2GP-PLYP-D3(BJ)": 9.58, "CCSD(T)": 9.69}, {"member": "e⁻ + AsCl2(SMe) → AsCl(SMe)⁺ + Cl + 2 e⁻ (X = Cl)", "ωB97M-V": 10.79, "PBE0-D3(BJ)": 10.8, "r²SCAN-D4": 10.76, "B2GP-PLYP-D3(BJ)": 10.69, "CCSD(T)": 10.73}], "agreement": {"margin": 0.05, "all methods": {"on_each_member's_sign": {"agree": 3, "disagree": 0}, "on_each_pair's_order": {"agree": 3, "disagree": 0}}, "PBE0-D3(BJ) against ωB97M-V": {"on_each_member's_sign": {"agree": 3, "disagree": 0}, "on_each_pair's_order": {"agree": 3, "disagree": 0}, "mean_difference": -0.02, "mean_absolute_difference_as_percent_of_the_mean_size": 0.3, "mean_absolute_difference_in_changes_between_members_as_percent_of_their_mean_size": 4.5}, "r²SCAN-D4 against ωB97M-V": {"on_each_member's_sign": {"agree": 3, "disagree": 0}, "on_each_pair's_order": {"agree": 3, "disagree": 0}, "mean_difference": -0.09, "mean_absolute_difference_as_percent_of_the_mean_size": 0.9, "mean_absolute_difference_in_changes_between_members_as_percent_of_their_mean_size": 16.2}, "B2GP-PLYP-D3(BJ) against ωB97M-V": {"on_each_member's_sign": {"agree": 3, "disagree": 0}, "on_each_pair's_order": {"agree": 3, "disagree": 0}, "mean_difference": -0.107, "mean_absolute_difference_as_percent_of_the_mean_size": 1.0, "mean_absolute_difference_in_changes_between_members_as_percent_of_their_mean_size": 1.8}, "CCSD(T) against ωB97M-V": {"on_each_member's_sign": {"agree": 3, "disagree": 0}, "on_each_pair's_order": {"agree": 3, "disagree": 0}, "mean_difference": -0.0167, "mean_absolute_difference_as_percent_of_the_mean_size": 0.2, "mean_absolute_difference_in_changes_between_members_as_percent_of_their_mean_size": 6.3}}}, {"quantity": "the threshold at 0 K of dissociative attachment, with the electron on what remains, in eV", "methods_and_checks": ["A threshold is the least energy that an electron has to bring for the parts at rest, with no barrier or resonance calculated, and a negative one means that the step gives out energy. Single points in PySCF, in a triple-zeta basis with diffuse functions (quadruple zeta for CCSD(T)), on ωB97X-D3(BJ) structures, with a shared spin–orbit shift and, unless the value is vertical, zero-point energy. A member may never have been made. Each ion has the lowest form that any start reached. Other isomers weren't searched for, and may lie lower. Thresholds of attachment aren't checked against measurements."], "members": [{"member": "e⁻ + AsH2(SMe) → AsH(SMe)⁻ + H (X = H)", "ωB97M-V": 1.5, "PBE0-D3(BJ)": 1.46, "r²SCAN-D4": 1.48, "B2GP-PLYP-D3(BJ)": 1.47, "CCSD(T)": 1.46}, {"member": "e⁻ + AsMe2(SMe) → AsMe(SMe)⁻ + CH3 (X = Me)", "ωB97M-V": 1.44, "PBE0-D3(BJ)": 1.45, "r²SCAN-D4": 1.27, "B2GP-PLYP-D3(BJ)": 1.4, "CCSD(T)": 1.37}, {"member": "e⁻ + AsCl2(SMe) → AsCl(SMe)⁻ + Cl (X = Cl)", "ωB97M-V": 1.37, "PBE0-D3(BJ)": 1.44, "r²SCAN-D4": 1.45, "B2GP-PLYP-D3(BJ)": 1.36, "CCSD(T)": 1.29}], "agreement": {"margin": 0.05, "all methods": {"on_each_member's_sign": {"agree": 3, "disagree": 0}, "on_each_pair's_order": {"agree": 0, "disagree": 1, "too_close_to_tell": 2}}, "PBE0-D3(BJ) against ωB97M-V": {"on_each_member's_sign": {"agree": 3, "disagree": 0}, "on_each_pair's_order": {"agree": 0, "disagree": 0, "too_close_to_tell": 3}, "mean_difference": 0.0133, "mean_absolute_difference_as_percent_of_the_mean_size": 2.8, "mean_absolute_difference_in_changes_between_members_as_percent_of_their_mean_size": 84.6}, "r²SCAN-D4 against ωB97M-V": {"on_each_member's_sign": {"agree": 3, "disagree": 0}, "on_each_pair's_order": {"agree": 1, "disagree": 1, "too_close_to_tell": 1}, "mean_difference": -0.0367, "mean_absolute_difference_as_percent_of_the_mean_size": 6.3, "mean_absolute_difference_in_changes_between_members_as_percent_of_their_mean_size": 192.3}, "B2GP-PLYP-D3(BJ) against ωB97M-V": {"on_each_member's_sign": {"agree": 3, "disagree": 0}, "on_each_pair's_order": {"agree": 2, "disagree": 0, "too_close_to_tell": 1}, "mean_difference": -0.0267, "mean_absolute_difference_as_percent_of_the_mean_size": 1.9, "mean_absolute_difference_in_changes_between_members_as_percent_of_their_mean_size": 23.1}, "CCSD(T) against ωB97M-V": {"on_each_member's_sign": {"agree": 3, "disagree": 0}, "on_each_pair's_order": {"agree": 3, "disagree": 0}, "mean_difference": -0.0633, "mean_absolute_difference_as_percent_of_the_mean_size": 4.4, "mean_absolute_difference_in_changes_between_members_as_percent_of_their_mean_size": 30.8}}}]}